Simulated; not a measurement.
{"formula": "Mn3Fe2Sb(PO4)6", "space_group": "P1", "property": "relaxed structure and formation energy", "method": {"name": "r²SCAN+U (U = 1.7 eV on Mn and 2.5 eV on Fe)", "program": "dft", "known_error": "On oxides and halides with a U in our tests, it missed measured formation enthalpies by 0.03 eV per atom and volumes by 1% on average. Its competing phases and elements may have used any of our builds. Put on one zero, their energies agreed within 0.13 meV per atom in nine of ten, but about one magnetic run in fifty ended in another state."}, "notes": ["A learned potential took the relaxation's first steps, and DFT finished it. No distortion of lower symmetry was looked for, except any that an order of spins or orbitals brings, so the crystal may be unstable against one.", "The values with spin–orbit coupling rest on a further run, with no atom moved and the spins started along c. All the others leave it out.", "The hull is built from a list of measured and predicted phases of these elements, in the same method. Most of those were relaxed by a learned potential and then loosely by DFT, which in a few left the potential's cell as it was.", "The energies of the metals with a U, and of O₂, F₂ and Cl₂, each have a shift that is fitted to measured formation enthalpies.", "A label such as Mn1 counts that element's sites, in the structure's order.", "The formation energy is relative to Mn's fitted energy, Fe's fitted energy, rhombohedral Sb, black P (measured enthalpies usually start from red P or else from white P, which lies higher) and O₂'s fitted energy.", "Its gap is called direct or indirect in the zone of the magnetic cell, which is twice as large as the crystal's primitive cell and folds its bands.", "In our tests on oxides, the gap in r²SCAN with a U missed measured ones by 0.5 eV on average, and was about as often too wide as too narrow.", "r²SCAN+U can choose the wrong magnetic order, or give one to a crystal that really has none.", "With a U, an order of the d orbitals can distort a crystal far more than it really does."], "caution": "Some of these results are doubtful; see the notes after them.", "values": {"formation_energy_eV_per_atom": -2.206, "energy_above_hull_meV_per_atom": 67, "band_gap_eV": 0.78, "gap_is_direct": true, "least_direct_gap_eV": 0.78, "density_g_per_cm3": 3.62, "volume_Å3_per_atom": 12.33, "magnetic_order": "antiferromagnetic", "kind_of_order_is_decided_in_this_method": true, "net_moment_μB_per_formula_unit": 0.0, "formation_energy_with_spin_orbit_eV_per_atom": -2.204, "band_gap_with_spin_orbit_eV": 0.78, "dimensions_of_bonding": 3, "is_polar": true, "nearest_neighbours_Å": {"P–O": 1.48, "Mn–O": 1.88, "Sb–O": 1.92, "Fe–O": 2.0}, "neighbours": {"Mn1 and Mn3": "6 O at 1.88 to 2.26 Å [MnO₆ octahedron, uneven bonds, angles 77 to 99°]", "Mn2": "6 O (5 at 1.89 to 2.09 and 1 at 2.41 Å) [MnO₆ octahedron, uneven bonds, angles 75 to 104°]", "Fe1": "6 O at 2.00 to 2.50 Å", "Fe2": "6 O at 2.03 to 2.33 Å", "Sb": "6 O at 1.92 to 2.03 Å [SbO₆ octahedron, angles 78 to 99°]", "P1, P2, P3, P4, P5 and P6": "4 O at 1.48 to 1.62 Å", "O1, O2, O3, O4, O5, O15, O16, O17 and O24": "1 P at 1.48 to 1.52 Å and 1 Mn at 1.88 to 2.09 Å (P–O–Mn 147 to 160°)", "O6, O7 and O18": "1 P at 1.53 to 1.55 Å, 1 Fe at 2.00 to 2.15 Å and 1 Mn at 2.02 to 2.26 Å", "O8, O9, O10, O19 and O20": "1 P at 1.54 to 1.55 Å, 1 Mn at 1.92 to 1.99 Å and 1 Fe at 2.22 to 2.33 Å", "O11": "1 P at 1.52 Å, 1 Fe at 2.03 Å (P–O–Fe 148°) and 1 Mn at 2.41 Å", "O12, O13 and O14": "1 P at 1.56 to 1.57 Å and 1 Sb at 1.92 to 1.94 Å (P–O–Sb 146 to 161°)", "O21 and O23": "1 P at 1.58 to 1.61 Å, 1 Sb at 1.97 to 1.99 Å (P–O–Sb 131 to 135°) and 1 Fe at 2.27 to 2.50 Å", "O22": "1 P at 1.62 Å, 1 Sb at 2.03 Å and 1 Fe at 2.16 Å"}, "shortest_distances_of_other_pairs_Å": {"Mn–Fe": 2.91, "Fe–Sb": 3.12}, "lowest_mixture_of_other_formulas": [{"formula": "MnFe2Sb2(PO4)6", "space_group": "R-3", "share_of_atoms": 0.389, "formation_energy_eV_per_atom": -2.208, "structure_is_from": "the Materials Project"}, {"formula": "Mn2P2O7", "space_group": "C2/m", "share_of_atoms": 0.244, "formation_energy_eV_per_atom": -2.459}, {"formula": "MnPO4", "space_group": "P2_1/c", "share_of_atoms": 0.167, "formation_energy_eV_per_atom": -2.34, "structure_is_by_analogy": true}, {"formula": "FePO4", "space_group": "P-1", "share_of_atoms": 0.167, "formation_energy_eV_per_atom": -2.197, "structure_is_from": "the Materials Project"}, {"formula": "FeSbO4", "space_group": "I4_1md", "share_of_atoms": 0.033, "formation_energy_eV_per_atom": -1.694, "structure_is_from": "the Materials Project"}], "energy_above_that_mixture_meV_per_atom": 67}, "structure": {"cell": {"a": 8.243, "b": 8.51, "c": 8.594, "alpha": 60.61, "beta": 62.02, "gamma": 89.56}, "sites": [["Mn", "1a", 0, 0, 0], ["Mn", "1a", 0.1379, 0.7037, 0.5827], ["Mn", "1a", 0.5041, 0.5031, 0.9949], ["Fe", "1a", 0.0869, 0.3666, 0.266], ["Fe", "1a", 0.5713, 0.8548, 0.288], ["Sb", "1a", 0.6416, 0.2135, 0.5718], ["P", "1a", 0.3037, 0.3996, 0.5004], ["P", "1a", 0.3205, 0.8136, 0.7828], ["P", "1a", 0.3272, 0.1088, 0.0728], ["P", "1a", 0.8146, 0.6055, 0.4992], ["P", "1a", 0.821, 0.31, 0.0821], ["P", "1a", 0.8207, 0.8901, 0.794], ["O", "1a", 0.0003, 0.8546, 0.6672], ["O", "1a", 0.0065, 0.6667, 0.4668], ["O", "1a", 0.1385, 0.0341, 0.1085], ["O", "1a", 0.1438, 0.2482, 0.7143], ["O", "1a", 0.1468, 0.8605, 0.898], ["O", "1a", 0.2801, 0.413, 0.3283], ["O", "1a", 0.3104, 0.2804, 0.0921], ["O", "1a", 0.3161, 0.6247, 0.9545], ["O", "1a", 0.3319, 0.5959, 0.4674], ["O", "1a", 0.3337, 0.794, 0.6091], ["O", "1a", 0.3716, 0.9624, 0.2292], ["O", "1a", 0.4976, 0.1712, 0.8487], ["O", "1a", 0.5048, 0.367, 0.4572], ["O", "1a", 0.509, 0.9723, 0.6554], ["O", "1a", 0.6326, 0.3508, 0.1122], ["O", "1a", 0.6368, 0.7404, 0.9117], ["O", "1a", 0.644, 0.5353, 0.7128], ["O", "1a", 0.7851, 0.755, 0.3279], ["O", "1a", 0.8043, 0.1151, 0.1132], ["O", "1a", 0.8134, 0.9185, 0.9609], ["O", "1a", 0.8312, 0.0884, 0.6186], ["O", "1a", 0.8346, 0.2824, 0.2751], ["O", "1a", 0.8378, 0.4351, 0.4643], ["O", "1a", 0.9993, 0.4626, 0.8892]], "relaxed_in": "r²SCAN+U (U = 1.7 eV on Mn and 2.5 eV on Fe)", "before_relaxation": {"source": "a calculated one from the Materials Project", "space_group": "R3", "cell": {"a": 8.723, "c": 20.938}, "sites": [["Mn", "3a", 0, 0, 0], ["Mn", "3a", 0, 0, 0.2103], ["Mn", "3a", 0, 0, 0.4976], ["Fe", "3a", 0, 0, 0.354], ["Fe", "3a", 0, 0, 0.8608], ["Sb", "3a", 0, 0, 0.7119], ["P", "9b", 0.0037, 0.7068, 0.104], ["P", "9b", 0.0383, 0.37, 0.2706], ["O", "9b", 0.004, 0.1987, 0.6668], ["O", "9b", 0.0147, 0.8368, 0.7772], ["O", "9b", 0.0186, 0.1858, 0.2807], ["O", "9b", 0.1285, 0.6674, 0.8324], ["O", "9b", 0.1318, 0.6679, 0.7092], ["O", "9b", 0.1378, 0.4679, 0.2109], ["O", "9b", 0.1639, 0.6763, 0.0966], ["O", "9b", 0.1676, 0.4814, 0.5988]]}}, "notes_on_the_results": {"notes": ["The crystal's relaxation began in space group R3 with 36 atoms in the primitive cell, and didn't keep that symmetry.", "Through its 6 O, each Mn shares a face with 1 Fe, and corners with 6 P. Through its 6 O, Fe1 shares faces with 1 Mn and 1 Sb, and corners with 6 P. Through its 6 O, Fe2 shares faces with 2 Mn, and corners with 6 P. Through its 6 O, Sb shares a face with 1 Fe, and corners with 6 P. Through its 4 O, each P shares corners with 3 Mn, 2 Fe and 1 Sb.", "The FePO₄ in the mixture lies 17 meV per atom below a measured form, which is in space group P3_121 (COD 1518115).", "No other structure of this formula was found to lie lower.", "Occupations of the d shells' natural orbitals, out of 1 for each spin, with U = 2.5 eV on Fe and 1.7 eV on Mn: Mn3, majority 1.00, 0.99 × 3, 0.39 and minority 0.22, 0.14, 0.08, 0.07, 0.06; Mn2, majority 1.00, 0.99 × 2, 0.98, 0.40 and minority 0.23, 0.13, 0.09, 0.06 × 2; Mn1, majority 1.00, 0.99 × 2, 0.98, 0.39 and minority 0.22, 0.14, 0.08, 0.07, 0.06; Fe2, majority 1.00 × 3, 0.99 × 2 and minority 0.98, 0.11, 0.05, 0.03 × 2. Other sites are left out.", "The electrons with a U may settle in several states, and this is the lowest that a search found in this cell. The orbitals with a U have less symmetry than the starting structure, and the atoms were free to follow."]}, "run_times": {"relaxation_and_ground_state": ["The learned potential PET-OMat, first guess at the structure, which DFT may not use (36 atoms): 15 s on 4 vCPUs (AMD EPYC).", "r²SCAN+U single point, 5 runs (36 atoms, 3×3×3 k-mesh, spin-polarised): 60 s to 22 min each on 16 vCPUs (AMD EPYC), summing to 50 min.", "r²SCAN+U search for the lowest filling of the orbitals, 2 runs (36 atoms, spin-polarised, light settings): 5.2 min (8 k-points) and 22 min (9 k-points) on 4 vCPUs (AMD EPYC).", "r²SCAN+U search for the lowest filling of the orbitals (72 atoms, 4 k-points, spin-polarised, light settings): 87 s on 16 vCPUs (AMD EPYC).", "r²SCAN+U single point, 57 runs (spin-polarised): from 23 s (72 atoms, 8 k-points, light settings) to 6.1 min (72 atoms, 72 k-points) on 16 vCPUs (AMD EPYC), summing to 78 min.", "r²SCAN+U relaxation, 2 runs (36 atoms, spin-polarised): 2.8 min (48 k-points, 8 steps) and 7.3 min (50 k-points, 21 steps) on 16 vCPUs (AMD EPYC).", "r²SCAN+U single point with band energies, 3 runs (72 atoms, spin-polarised): from 62 s (18 k-points, bands at 12 k-points) to 8.8 min (72 k-points, bands at 120 k-points) on 16 vCPUs (AMD EPYC), summing to 14 min.", "r²SCAN+U+SOC single point with band energies (72 atoms, 18 k-points, bands at 12 k-points): 4.6 min on 16 vCPUs (AMD EPYC).", "Together these used 44 vCPU-hours."]}}